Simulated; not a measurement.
{"property": "migration barrier of a dopant or an impurity", "host": "YF3", "host_structure": "orthorhombic", "guest": "Ag", "defect": "interstitial Ag", "charge": 0, "unpaired_electrons": 1, "choice_of_charge": "A rough first look in r²SCAN tried the charges +2, +1 and 0. This one was taken as the lowest of those over part of the gap. It needn't be the stable one at a given Fermi level.", "definition": "The highest point of the lowest path that was found on which the guest can travel without end in at least one direction, counted from the defect's lowest form (a form is a relaxed local minimum), at a fixed charge and spin. As for diffusion in equilibrium, the path needn't pass through that form, though a guest that starts there has to get out of it first. The guest may take a host atom's site while that atom stays beside it (within 3.3 Å for the lowest form, unless the path has a lower one, and about 4.6 Å on the way, or 0.3 Å more in the larger cell). It leaves out the energy to form the defect, and any trapping at others.", "method": "Plane-wave PAW DFT in our DFT code, on the host's r²SCAN lattice, with the supercell fixed and all atoms free. Forms were relaxed from many starts and joined by climbing-image elastic bands, in r²SCAN at 420 eV, in 64 sites with one mean-value k-point. The search then went on from its low forms and hops in 256 sites with the Γ point. In all it took 169 relaxations and 139 bands in r²SCAN. r²SCAN's barrier is from single points on the deciding structures, at 520 eV with one mean-value k-point. HSE06's adds to each of those the change from r²SCAN to HSE06 in the 64-site cell, where both relaxed the forms and the bands. HSE06 had no search of its own. The number of unpaired electrons was held, and a path on which it changes could be lower. There is no zero-point, thermal, spin–orbit or added dispersion term.", "known_errors": "Against measured barriers of interstitials, r²SCAN missed 13 in covalent semiconductors, mostly silicon, by 0.11 eV on average (at worst 0.75 too low); 5 of H, Li and He in TiO₂, SnO₂ and In₂O₃ by 0.42 eV on average (at worst 1.15 too low); and 10 loosely measured ones, most in nitrides, by 0.43 eV on average (at worst 1.15 too low). HSE06 did about as well. None was of a halogen or in HfO₂, ZrO₂ or Al₂O₃, and a measured barrier can include trapping or be along a harder direction. The search can miss a lower form or path. A second one, with other random starts and twice the effort, moved 3 of 97 barriers by over 0.1 eV. VASP, on the same structures, came within 0.02 eV of 18 r²SCAN barriers of closed-shell defects in hosts with a gap, on average, and 0.11 at worst.", "migration_barrier_eV": {"r2SCAN": 0.59, "HSE06": 0.53}, "r2SCAN_barrier_is_for_travel": "along [0 1 0]", "directions": {"about": "These are r²SCAN's as relaxed, and those by extent count from form A. Directions and planes are in the conventional cell, and stand for their equivalents, which together may span more dimensions than one path does. All but the lowest had a lighter search, and so are upper bounds.", "r2SCAN_barriers_by_extent_of_travel_eV": {"along [0 1 0]": 0.59, "in all three dimensions": 1.15}}, "path": {"about": "Structures and energies here are r²SCAN's as relaxed, before the final single points, and energies count from form A. A letter stands for all of a form's copies by symmetry, and a hop may be taken either way. Up to five of the lowest forms are listed, with those on the path. Other atoms than those named may lie well off their sites.", "forms": {"A": {"r2SCAN_energy_eV": 0.0, "is": "Ag between the sites. Nearest to the guest are 5 F at 2.24 to 2.42 Å, 1 F at 2.66 Å and 1 Y at 2.74 Å."}, "B": {"r2SCAN_energy_eV": 0.14, "is": "Ag between the sites. Nearest to the guest are 6 F at 2.22 to 2.67 Å."}, "C": {"r2SCAN_energy_eV": 0.32, "is": "Ag between the sites. Nearest to the guest are 7 F at 2.22 to 2.65 Å."}, "D": {"r2SCAN_energy_eV": 0.58, "is": "Ag between the sites, with a displaced F atom 3.1 Å from it. Nearest to the guest are 6 F at 2.31 to 2.78 Å and 1 Y at 2.79 Å."}, "E": {"r2SCAN_energy_eV": 0.78, "is": "Ag 1.0 Å from a site of F, with a displaced F atom 2.3 Å from it. Nearest to the guest are 6 F at 2.27 to 2.79 Å and 2 Y at 2.78 to 2.82 Å."}}, "hops": [{"hop": 1, "between": ["A", "A"], "largest_moves": "Ag by 2.4 Å and F by 1.1 Å", "r2SCAN_energies_along_it_eV": [0.0, 0.11, 0.42, 0.59, 0.42, 0.11, 0.0], "is_the_highest": true}, {"hop": 2, "between": ["A", "A"], "largest_moves": "Ag by 1.2 Å", "r2SCAN_energies_along_it_eV": [0.0, 0.13, 0.22, 0.15, 0.12, 0.0]}], "a_sequence_of_hops_that_repeats": [1, 2], "at_the_highest_saddle": "Nearest to the guest are 1 F at 2.10 Å, 2 F at 2.42 Å and 1 Y at 2.62 Å."}, "r2SCAN_as_relaxed_by_sites_in_the_supercell_eV": {"64": 0.62, "256": 0.59, "64, for the larger cell's form and saddle": 0.62}, "structures": {"about": "The cells are the host's r²SCAN ones. The atoms are those within 4.5 Å of the guest, in Å from it, as r²SCAN relaxed them. The saddle needn't lie beside the lowest form.", "space_group": "Pnma (62)", "conventional_cell_ang": [[6.374, 0.0, 0.0], [0.0, 6.862, 0.0], [0.0, 0.0, 4.377]], "supercell_ang": [[12.748, 0.0, -8.754], [-12.748, 0.0, -8.754], [0.0, 13.723, 8.754]], "lowest_form": ["Ag 0.00 0.00 0.00", "F -1.02 -1.75 -0.96", "F 0.82 1.10 -1.83", "F 2.20 0.22 0.79", "F -0.15 2.35 0.39", "F -1.58 0.12 1.82", "F -2.43 0.94 -0.55", "Y 0.73 -1.30 2.29", "Y 0.49 -1.31 -2.62", "F 0.71 0.95 2.74", "Y -2.71 -1.29 0.35", "F -1.33 0.09 -2.79", "F 1.85 -2.46 0.59", "Y 2.12 2.30 -0.30", "F -1.26 -2.46 1.70", "Y -1.17 2.28 -2.01", "F 2.69 -1.20 -1.84", "Y -1.18 2.24 2.52", "F 0.78 -3.39 -1.72", "Y 3.76 -1.22 0.21", "F 0.73 3.56 -1.67", "F 2.90 -1.30 2.65", "F 3.99 0.98 -0.60", "F -3.65 -1.24 -1.78", "F 3.05 2.36 1.82", "F -1.36 -2.66 -3.04", "F -2.45 3.50 -0.55", "F 1.82 0.05 -3.91", "F -0.49 -1.22 4.12", "F -2.55 -3.48 -0.46", "F -3.37 2.24 1.83", "F 0.78 -3.47 2.73"], "highest_saddle": ["Ag 0.00 0.00 0.00", "F -1.46 0.00 -1.50", "F 1.94 1.36 0.51", "F 1.94 -1.36 0.51", "Y 0.87 0.00 2.47", "F -1.78 -1.36 1.48", "F -1.78 1.36 1.48", "F 0.51 2.04 -1.86", "F 0.51 -2.04 -1.86", "Y -2.94 0.00 0.12", "Y 0.25 0.00 -2.97", "F 2.47 0.00 -2.09", "F 0.53 2.20 2.49", "F 0.53 -2.20 2.49", "F -0.35 3.41 0.14", "F -0.35 -3.41 0.14", "F -2.68 2.18 -0.81", "F -2.68 -2.18 -0.81", "Y 3.62 0.00 -0.08", "F 2.99 0.00 2.43", "Y 1.86 3.41 -0.51", "Y 1.86 -3.41 -0.51", "F -1.54 -1.44 -3.30", "F -1.54 1.44 -3.30", "F -0.71 0.00 3.93", "Y -1.35 3.42 -2.19", "Y -1.35 -3.42 -2.19", "Y -1.38 3.42 2.20", "Y -1.38 -3.42 2.20", "F -3.90 0.00 -2.03", "F 3.78 2.17 -0.84", "F 3.78 -2.17 -0.84"]}, "warnings_in_any_run_including_those_set_aside": {"cutoff_below_recommended": "The cutoff of 420 eV is below the recommended 500 eV.", "lost_moment": "An atom or the cell lost its initial magnetic moment.", "changed_spin": "The magnetic moment of an atom or the cell changed by 0.0 Bohr magnetons between two SCF runs.", "changed_orbitals": "An atom's p, d or f electrons moved to other orbitals or atoms between two SCF runs.", "neb_electronic_states": "The barrier may be based on energies from two different electronic states.", "neb_end_point": "The last end point is at least 0.141 eV higher than another geometry on the same side of the energy maximum, so the barrier from this end point is underestimated.", "barrier_in_doubt": "The path is highest at an end point, so it has no barrier, to the accuracy of force_tolerance."}, "run_times": ["a first look at one charge, with several r²SCAN relaxations side by side, in our DFT code (65 atoms): 227 s on 16 vCPUs (AMD EPYC).", "a stretch of the search, which is many r²SCAN relaxations and elastic bands, in our DFT code, 6 runs (65 to 257 atoms): 3,125 to 6,559 s each on 16 vCPUs (AMD EPYC).", "r²SCAN single point, in our DFT code, 2 runs (65 atoms): 14 to 15 s each on 16 vCPUs (AMD EPYC).", "r²SCAN single point, at the higher cutoff and on the finer mesh, in our DFT code, 6 runs (257 atoms): 161 to 179 s each on 16 vCPUs (AMD EPYC).", "relaxations in r²SCAN and then in HSE06, in our DFT code, 2 runs (65 atoms): 94 to 113 s each on 16 vCPUs (AMD EPYC).", "elastic bands in r²SCAN and then in HSE06, with their ends' relaxations, in our DFT code, 4 runs (65 atoms): 383 to 683 s each on 16 vCPUs (AMD EPYC).", "HSE06 single point, in our DFT code (65 atoms): 107 s on 16 vCPUs (AMD EPYC)."]}